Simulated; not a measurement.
{"formula": "VCoB2", "space_group": "Pnma", "property": "Bader charges", "method": {"name": "r²SCAN, with Bader's analysis of the density", "program": "our DFT code", "known_error": "In our tests on over 100 crystals, our DFT code's and VASP's mean charges of an element differed by 0.01 e in the median, and by about 0.3 e at most, in perchlorates, where our DFT code's match a calculation with all the electrons."}, "notes": ["A Bader charge is not an oxidation state: in a salt it's usually smaller, and in an alloy it also counts how the atoms share the space.", "Our own script averages the atoms' charges, and gives any maximum of the density on a bond between two like atoms of a non-metal or metalloid to those atoms.", "Electrons between the atoms, as in an electride, count as an atom's unless the density has a maximum there.", "The remaining notes are on the crystal's structure and ground state.", "r²SCAN puts the magnetic metals Cr, Fe and Co too low in energy beside many of their compounds, so one that has been made can seem unstable, most of all where that element is among its competing phases."], "values": {"mean_charges_e": {"V": 1.33, "Co": -0.16, "B": -0.59}, "mean_basin_volumes_Å3": {"V": 8.5, "Co": 9.9, "B": 7.8}}, "structure": {"cell": {"a": 5.733, "b": 3.027, "c": 7.822}, "sites": [["V", "4c", 0.1331, 0.25, 0.1283], ["Co", "4c", 0.487, 0.25, 0.8845], ["B", "4c", 0.1529, 0.25, 0.8325], ["B", "4c", 0.2413, 0.25, 0.4256]], "relaxed_in": "r²SCAN", "starting_structure": "a calculated one from the Alexandria database"}, "ground_state": {"method": "r²SCAN", "program": "our DFT code", "energy_above_hull_meV_per_atom": 111, "magnetic_order": "none"}, "run_times": {"this_property": ["Our DFT code, r²SCAN single point with Bader charges (16 atoms, 650 k-points): 38 s on 16 vCPUs (Intel Xeon)."]}}